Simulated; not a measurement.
{"material": "amorphous Al₆₀La₃₃Mg₇ oxynitride with 21% N", "family": "amorphous high-κ oxides", "design": {"base": "Al", "second": "La", "second_percent": 33, "third": "Mg", "third_percent": 7, "fourth": null, "fourth_percent": 0, "nitrogen": 21}, "nominal_atomic_percent": {"Al": 25.8, "La": 14.19, "Mg": 3.01, "N": 11.97, "O": 45.03}, "method": "One cell of this glass, which learned potentials quenched from the melt and DFT then relaxed. One cell's values scatter about the glass's. Springs kept the hot anions from pairing. So fast a quench leaves more disorder than a real glass has, and the composition may really crystallise or unmix. VASP then calculated the cells in r²SCAN+rVV10 at one k-point, without spin. A cell counts as relaxed if no force is over 0.15 eV/Å. A learned potential proposes how the ions follow a strain or a field, and directions in which it slides are pinned. That can leave one cell's modulus a fifth too high. The moduli are Voigt's averages, an upper bound. Neighbours are counted within 1.32 times the cation's usual distance to its three nearest anions, and their means are over the cations. The mean bond length averages each kind of bond's median. The formation energy is from the elements' crystals and molecules, whose runs had their own cutoff and k-meshes, with no correction. The electrons' responses are plain r²SCAN's. The spectrum is of independent electrons on a finer mesh, with the empty bands raised by HSE06's shift. Tauc's line is fitted where α is 30,000 to 200,000 per cm, and no gap is given where it ends well below the cells' lowest transitions. The index is at 633 nm, from ε∞ in a finite field, with that spectrum's dispersion.", "check_against_measurements": {"summary": "Against measurements on dense films and bulk glasses of oxides and oxynitrides, this method's mean error, and its root-mean-square error in a change, were: density 1% low and 5% (45 cases); Young's modulus 18% low and 21% (29 cases); index 1% high and 3% (34 cases); dielectric constant κ 3% low and 37% (76 cases); Tauc gap 13% low and 23% (31 cases, and 1 with no value). Over amorphous materials of all sorts, they were 1% high and 2% for 50 bond lengths, and 1% high and 13% for 53 coordination numbers. No formation energy or thermal conductivity was compared.", "properties": {"density": {"bar": "met", "least_change_taken_as_resolved": "12%"}, "Young's modulus": {"bar": "missed, with an error in a change of 21% (23% among films), against a bar of 11% and 64% for predicting no change", "least_change_taken_as_resolved": "26%"}, "refractive index": {"bar": "missed, with an error in a change of 4.1% among films, against a bar of 3.5% and 19% for predicting no change", "least_change_taken_as_resolved": "7%"}, "dielectric constant κ": {"bar": "missed, with an error in a change of 37% (45% among films), against a bar of 15% and 90% for predicting no change", "least_change_taken_as_resolved": "57%"}, "Tauc gap": {"bar": "missed, with an error in a change of 23%, against a bar of 9% and 39% for predicting no change", "least_change_taken_as_resolved": "26%"}, "mean bond length": {"bar": "missed, with an error in a change of 2.7% among films, against a bar of 2% and 22% for predicting no change", "least_change_taken_as_resolved": "4%"}, "mean coordination number": {"bar": "missed, with an error in a change of 13% (15% among films), against a bar of 10% and 69% for predicting no change", "least_change_taken_as_resolved": "17%"}}}, "atoms_in_the_cell": {"Al": 26, "La": 14, "Mg": 3, "N": 12, "O": 45}, "density_g_per_cm3": 4.563, "youngs_modulus_gpa": 132.418, "mean_coordination": 5.186, "mean_bond_length_angstrom": 2.174, "formation_energy_ev_per_atom": -2.947, "bulk_modulus_gpa": 108.482, "shear_modulus_gpa": 51.065, "failures": [], "structure_from_the_learned_potential": {"cubic_cell_side_angstrom": 10.942, "positions_angstrom": {"Al": [[4.9, 4.554, 6.385], [1.964, 4.722, 5.774], [4.616, 9.328, 2.336], [2.92, 4.831, 8.682], [9.451, 5.98, 10.532], [10.908, 1.811, 1.421], [4.094, 10.312, 7.964], [6.391, 4.201, 3.708], [7.516, 6.155, 5.929], [1.525, 5.438, 0.321], [2.415, 7.195, 2.881], [2.136, 2.485, 10.503], [2.486, 0.396, 1.781], [0.251, 8.948, 8.156], [2.499, 9.891, 4.654], [7.952, 6.552, 2.83], [6.668, 8.897, 7.48], [5.51, 6.905, 8.6], [4.534, 2.432, 8.632], [7.4, 8.935, 4.36], [8.541, 0.593, 0.994], [1.145, 10.675, 9.923], [8.118, 1.586, 3.768], [10.847, 0.358, 3.7], [9.0, 6.847, 8.011], [6.935, 0.775, 8.976]], "La": [[7.147, 8.848, 10.819], [10.497, 8.773, 1.082], [5.243, 0.238, 4.837], [3.303, 7.413, 6.54], [10.175, 2.795, 9.324], [10.74, 7.869, 5.118], [2.5, 3.269, 3.084], [9.259, 0.101, 6.406], [10.062, 3.762, 5.108], [5.441, 1.572, 1.113], [7.028, 4.509, 9.371], [4.695, 5.483, 1.177], [3.242, 8.561, 10.47], [1.637, 1.226, 6.87]], "Mg": [[0.241, 5.6, 2.662], [6.891, 2.746, 6.522], [9.015, 3.89, 1.859]], "N": [[3.528, 10.398, 6.209], [2.821, 2.925, 8.817], [4.592, 5.475, 7.962], [2.359, 5.5, 2.008], [6.577, 4.599, 5.56], [4.929, 8.661, 8.312], [9.742, 1.522, 4.513], [3.151, 1.994, 1.029], [7.11, 7.043, 7.589], [0.77, 10.336, 4.991], [3.519, 10.589, 3.158], [0.669, 1.344, 10.62]], "O": [[1.06, 3.945, 10.54], [8.896, 7.466, 9.811], [6.643, 9.504, 5.865], [1.21, 1.209, 2.723], [2.804, 5.968, 10.133], [0.843, 5.499, 4.662], [7.575, 7.196, 4.486], [10.45, 2.3, 7.125], [9.243, 2.226, 0.724], [7.839, 3.272, 3.334], [10.897, 6.226, 0.548], [7.391, 0.733, 2.411], [8.971, 10.083, 0.074], [3.825, 7.77, 1.897], [7.115, 0.755, 10.691], [0.194, 10.732, 8.215], [7.502, 10.182, 8.346], [5.806, 6.62, 10.326], [9.032, 9.526, 4.496], [9.313, 5.519, 3.114], [1.634, 3.046, 5.378], [9.223, 5.95, 6.341], [8.273, 4.894, 0.322], [8.251, 7.849, 1.724], [0.703, 7.633, 2.823], [1.863, 5.362, 7.376], [5.427, 3.101, 10.072], [9.726, 8.383, 7.383], [7.211, 1.349, 5.301], [7.664, 2.259, 8.281], [2.754, 8.079, 4.409], [0.052, 3.489, 2.311], [10.082, 0.192, 2.058], [0.759, 8.827, 9.838], [5.176, 0.734, 8.527], [5.014, 3.398, 2.901], [4.976, 9.857, 0.682], [1.369, 8.187, 7.061], [1.876, 10.049, 0.729], [6.45, 5.638, 2.653], [6.033, 9.327, 3.341], [9.419, 5.206, 8.9], [2.759, 10.532, 9.092], [3.624, 5.057, 5.269], [4.989, 2.853, 6.946]]}}, "structure_relaxed_by_dft": {"cubic_cell_side_angstrom": 10.949, "positions_angstrom": {"Al": [[4.917, 4.551, 6.391], [1.985, 4.719, 5.775], [4.609, 9.337, 2.341], [2.929, 4.841, 8.679], [9.459, 5.99, 10.523], [10.913, 1.83, 1.424], [4.104, 10.338, 7.965], [6.395, 4.151, 3.733], [7.522, 6.163, 5.921], [1.519, 5.45, 0.307], [2.42, 7.196, 2.874], [2.12, 2.5, 10.499], [2.481, 0.413, 1.783], [0.254, 8.952, 8.174], [2.515, 9.914, 4.651], [7.918, 6.531, 2.819], [6.669, 8.906, 7.473], [5.51, 6.916, 8.598], [4.536, 2.448, 8.665], [7.4, 8.926, 4.346], [8.546, 0.594, 1.014], [1.15, 10.689, 9.939], [8.13, 1.579, 3.777], [10.875, 0.368, 3.707], [9.006, 6.87, 8.002], [6.93, 0.771, 9.002]], "La": [[7.16, 8.866, 10.819], [10.503, 8.775, 1.09], [5.255, 0.267, 4.825], [3.315, 7.421, 6.53], [10.158, 2.793, 9.327], [10.763, 7.854, 5.122], [2.513, 3.294, 3.084], [9.248, 0.056, 6.408], [10.075, 3.755, 5.089], [5.426, 1.536, 1.134], [7.041, 4.507, 9.364], [4.685, 5.488, 1.123], [3.257, 8.576, 10.467], [1.634, 1.217, 6.887]], "Mg": [[0.228, 5.605, 2.652], [6.917, 2.743, 6.543], [9.025, 3.905, 1.858]], "N": [[3.542, 10.437, 6.204], [2.815, 2.937, 8.823], [4.616, 5.469, 7.973], [2.36, 5.509, 1.987], [6.6, 4.594, 5.575], [4.921, 8.671, 8.303], [9.756, 1.51, 4.531], [3.152, 2.013, 1.016], [7.11, 7.053, 7.586], [0.775, 10.337, 4.993], [3.52, 10.614, 3.148], [0.664, 1.356, 10.626]], "O": [[1.044, 3.949, 10.566], [8.906, 7.478, 9.8], [6.693, 9.533, 5.864], [1.215, 1.231, 2.722], [2.804, 5.981, 10.133], [0.862, 5.485, 4.654], [7.514, 7.181, 4.464], [10.44, 2.317, 7.134], [9.244, 2.23, 0.732], [7.875, 3.267, 3.35], [10.901, 6.246, 0.538], [7.405, 0.721, 2.43], [8.989, 10.098, 0.085], [3.823, 7.781, 1.892], [7.125, 0.757, 10.718], [0.182, 10.738, 8.23], [7.491, 10.184, 8.368], [5.768, 6.674, 10.339], [9.05, 9.474, 4.488], [9.305, 5.534, 3.12], [1.67, 3.032, 5.379], [9.235, 5.989, 6.323], [8.286, 4.892, 0.305], [8.224, 7.832, 1.711], [0.702, 7.627, 2.823], [1.885, 5.377, 7.367], [5.424, 3.139, 10.11], [9.735, 8.414, 7.383], [7.227, 1.353, 5.311], [7.667, 2.245, 8.306], [2.749, 8.096, 4.399], [0.034, 3.5, 2.331], [10.095, 0.21, 2.068], [0.765, 8.842, 9.856], [5.174, 0.749, 8.566], [5.032, 3.238, 3.037], [4.974, 9.866, 0.686], [1.381, 8.194, 7.084], [1.878, 10.076, 0.725], [6.436, 5.558, 2.628], [6.019, 9.323, 3.352], [9.429, 5.221, 8.885], [2.756, 10.559, 9.079], [3.646, 5.063, 5.269], [5.017, 2.862, 6.981]]}}, "run_times": ["melt and quench on the learned potential PET-MAD-S 1.6 (with VASP's single points, to correct its pressure), 6 runs (100 atoms): 3,209 to 8,544 s each on 4 vCPUs (AMD EPYC, Intel Xeon).", "r²SCAN+rVV10 relaxation in VASP, 6 runs (100 atoms): 346 to 4,609 s each on 16 vCPUs (AMD EPYC).", "r²SCAN response to a field in VASP, 4 runs (100 atoms): 1,410 to 2,118 s each on 16 vCPUs (AMD EPYC).", "r²SCAN response to a field in VASP (again, by damped steps, as the Born charges had missed their sum rule) (100 atoms): 3,282 s on 16 vCPUs (AMD EPYC).", "r²SCAN+rVV10 force constants in VASP, 4 runs (100 atoms): 990 to 1,377 s each on 16 vCPUs (AMD EPYC).", "r²SCAN+rVV10 elastic constants in VASP, 6 runs (100 atoms): 924 to 2,236 s each on 16 vCPUs (AMD EPYC, Intel Xeon).", "HSE06 levels in VASP, 4 runs (100 atoms): 216 to 348 s each on 16 vCPUs (AMD EPYC).", "r²SCAN optical spectrum in VASP, 4 runs (100 atoms): 535 to 1,297 s each on 16 vCPUs (AMD EPYC, Intel Xeon)."]}